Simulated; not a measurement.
{"formula": "MgPdP", "space_group": "P-62m", "property": "electric field gradients and quadrupole couplings", "method": {"name": "r²SCAN", "program": "dft", "known_error": "In our tests on 74 crystals, 83 quadrupole couplings of various elements lay typically 10% from the measured ones, and within 25% four times in five, though small ones can be far off."}, "notes": ["The gradients are for atoms at rest. Vzz is the tensor's principal value of largest size. A coupling is the size of eQVzz/h, for the isotope's tabulated quadrupole moment Q (Stone, IAEA, INDC(NDS)-0833, 2021). A site's number counts its element's sites in the structure's order."], "caution": "Some of these results are doubtful; see the notes after them.", "structure": {"cell": {"a": 6.505, "c": 3.825}, "sites": [["Mg", "3f", 0.4166, 0, 0], ["Pd", "3g", 0.75, 0, 0.5], ["P", "1a", 0, 0, 0], ["P", "2d", "1/3", "2/3", 0.5]], "relaxed_in": "r²SCAN", "starting_structure": "a calculated one from the Alexandria database"}, "values": {"sites": {"Mg": {"Vzz_1e21_V_per_m2": 0.23, "asymmetry": 0.39, "Vzz_axis": "at right angles to c", "isotope": "25Mg", "quadrupole_coupling_size_MHz": 1.12, "highest_NQR_line_MHz": 0.327}, "Pd": {"Vzz_1e21_V_per_m2": null}, "P1": {"Vzz_1e21_V_per_m2": 1.43, "asymmetry": 0.0}, "P2": {"Vzz_1e21_V_per_m2": -5.61, "asymmetry": 0.0}}}, "ground_state": {"method": "r²SCAN", "program": "dft", "energy_above_hull_meV_per_atom": 46, "magnetic_order": "none"}, "notes_on_the_results": {"notes": ["In 10²¹ V/m², Vzz comes out as +3.66 (asymmetry 0.51) at Pd. That isn't given as a value, since it's what is left of large parts that cancel, on which our codes have disagreed.", "At P1 and P2, a coarser mesh of k-points may change the gradient by up to a quarter, or by 0.04 × 10²¹ V/m² where it is small."]}, "run_times": {"this_property": ["r²SCAN single point with electric field gradients (9 atoms, 3,549 k-points): 19 s on 16 vCPUs (AMD EPYC).", "r²SCAN single point with electric field gradients (9 atoms, 1,700 k-points): 33 s on 4 vCPUs (AMD EPYC).", "Together these used 7.3 vCPU-minutes."]}}